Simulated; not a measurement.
{"formula": "Ca2SiTe4", "space_group": "Pnma", "property": "electric field gradients and quadrupole couplings", "method": {"name": "r²SCAN+rVV10", "program": "dft", "known_error": "In our tests on 74 crystals, 83 quadrupole couplings of various elements lay typically 10% from the measured ones, and within 25% four times in five, though small ones can be far off."}, "notes": ["The gradients are for atoms at rest. Vzz is the tensor's principal value of largest size. A coupling is the size of eQVzz/h, for the isotope's tabulated quadrupole moment Q (Stone, IAEA, INDC(NDS)-0833, 2021). A site's number counts its element's sites in the structure's order.", "Spin–orbit coupling is left out, which can move the gradients at and beside Te. In our tests it moved some heavy elements' by next to nothing, and Bi's in Bi₂Se₃ by over half.", "The remaining notes are on the crystal's structure and ground state.", "The gap in r²SCAN+rVV10 is typically 20 to 30% too narrow, by our tests.", "With spin–orbit coupling a gap in r²SCAN+rVV10 is usually too narrow, so it needn't be nearer the real one than the gap without."], "caution": "Some of these results are doubtful; see the notes after them.", "structure": {"cell": {"a": 15.109, "b": 9.156, "c": 7.101}, "sites": [["Ca", "4a", 0, 0, 0], ["Ca", "4c", 0.2293, 0.25, 0.474], ["Si", "4c", 0.4091, 0.25, 0.8964], ["Te", "4c", 0.0643, 0.25, 0.7356], ["Te", "4c", 0.4092, 0.25, 0.2479], ["Te", "8d", 0.172, 0.5352, 0.2528]], "relaxed_in": "r²SCAN+rVV10", "starting_structure": "a guess, made by putting other elements into another crystal's structure, and relaxing or resizing it with learned potentials"}, "values": {"sites": {"Ca1": {"Vzz_1e21_V_per_m2": -0.97, "asymmetry": 0.97, "Vzz_axis": "at 15° to its shortest bond (to Te)", "isotope": "43Ca", "quadrupole_coupling_size_MHz": 0.956, "highest_NQR_line_MHz": 0.184}, "Ca2": {"Vzz_1e21_V_per_m2": 0.89, "asymmetry": 0.24, "Vzz_axis": "at 85° to its shortest bond (to Te)", "isotope": "43Ca", "quadrupole_coupling_size_MHz": 0.879, "highest_NQR_line_MHz": 0.187}, "Si": {"Vzz_1e21_V_per_m2": 0.25, "asymmetry": 0.67}, "Te1": {"Vzz_1e21_V_per_m2": 48.7, "asymmetry": 0.17}, "Te2": {"Vzz_1e21_V_per_m2": 49.9, "asymmetry": 0.1}, "Te3": {"Vzz_1e21_V_per_m2": 48.3, "asymmetry": 0.09}}}, "ground_state": {"method": "r²SCAN+rVV10", "program": "dft", "energy_above_hull_meV_per_atom": 50, "magnetic_order": "none"}, "notes_on_the_results": {"notes": ["Where the asymmetry is near 1, Vzz's sign and axis say little.", "The remaining notes are on the crystal's structure and ground state.", "The ground state's band edges weren't searched for again with spin–orbit coupling, so its gap with that may be too wide."]}, "run_times": {"this_property": ["r²SCAN+rVV10 single point with electric field gradients (28 atoms, 48 k-points): 29 s on 16 vCPUs (AMD EPYC)."]}}